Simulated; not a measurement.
{"formula": "Fe3Co4Ga", "space_group": "P4/mmm", "property": "electric field gradients and quadrupole couplings", "method": {"name": "r²SCAN", "program": "dft", "known_error": "In our tests on 74 crystals, none a known magnet or with a U, 83 quadrupole couplings lay typically 10% from the measured ones, but small ones can be far off, and in four salts with nearly degenerate d orbitals Fe's Mössbauer splittings were mostly 1.6 to 3 times too large."}, "notes": ["The gradients are for atoms at rest. Vzz is the tensor's principal value of largest size. A coupling is the size of eQVzz/h, for the isotope's tabulated quadrupole moment Q (Stone, IAEA, INDC(NDS)-0833, 2021). A site's number counts its element's sites in the structure's order.", "The gradients are those of the magnetic state, whose order, uneven filling of the orbitals or slight distortion can give a site a gradient or an asymmetry that the structure's symmetry forbids. Where it makes a site's atoms differ, the largest is given. An NQR line leaves out the hyperfine field of that order, which would split it.", "The remaining notes are on the crystal's structure and ground state.", "r²SCAN can give a metal moments that are too large, or that the real one lacks, and can choose the wrong order."], "caution": "Some of these results are doubtful; see the notes after them.", "values": {"sites": {"Fe1": {"Vzz_1e21_V_per_m2": -0.2, "asymmetry": 0.0}, "Fe2": {"Vzz_1e21_V_per_m2": -2.02, "asymmetry": 0.0}, "Fe3": {"Vzz_1e21_V_per_m2": 2.3, "asymmetry": 0.0}, "Co": {"Vzz_1e21_V_per_m2": 0.08, "asymmetry": 0.06, "isotope": "59Co", "quadrupole_coupling_size_MHz": 0.77, "highest_NQR_line_MHz": 0.165}, "Ga": {"Vzz_1e21_V_per_m2": 0.28, "asymmetry": 0.0, "Vzz_axis": "along c", "isotope": "69Ga", "quadrupole_coupling_size_MHz": 1.17, "highest_NQR_line_MHz": 0.586}}}, "structure": {"cell": {"a": 4.016, "c": 5.69}, "sites": [["Fe", "1a", 0, 0, 0], ["Fe", "1b", 0, 0, 0.5], ["Fe", "1c", 0.5, 0.5, 0], ["Co", "4i", 0, 0.5, 0.2435], ["Ga", "1d", 0.5, 0.5, 0.5]], "relaxed_in": "r²SCAN", "starting_structure": "a calculated one from the Alexandria database"}, "ground_state": {"method": "r²SCAN", "program": "dft", "energy_above_hull_meV_per_atom": 0, "magnetic_order": "ferromagnetic"}, "notes_on_the_results": {"notes": ["By Löwdin's projections, Ga's p orbital along the axis of Vzz holds 0.99 electrons, and the two across it 1.02 each on average. These counts move charge from anions to cations, so they compare only between sites with like neighbours, and to about 0.03 electron. In our tests an imbalance of under 0.2 electron followed the gradient poorly.", "At Fe1, Fe2, Fe3 and Co, a coarser mesh of k-points may change the gradient by up to a quarter, or by 0.04 × 10²¹ V/m² where it is small."]}, "run_times": {"this_property": ["r²SCAN single point with electric field gradients, 2 runs (8 atoms, spin-polarised): 33 s (1,936 k-points) and 89 s (4,000 k-points) on 16 vCPUs (AMD EPYC).", "r²SCAN single point (8 atoms, 864 k-points, spin-polarised): 65 s on 4 vCPUs (AMD EPYC).", "Together these used 37 vCPU-minutes."]}}